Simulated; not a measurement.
{"formula": "Cu2NiSn", "space_group": "Fm-3m", "property": "relaxed structure and ground state", "method": {"name": "rVV10", "program": "VASP 6.6.1", "in_general": "The crystal is relaxed with density functional theory in VASP, a plane-wave PAW code, using rVV10, a nonlocal van der Waals functional, with spin. DFT starts from a learned potential's guess (PET-MAD or PET-OMat) where that lies near the starting structure, and from the starting structure too where the guess goes far. A few collinear magnetic orders are tried wherever a moment survives, and the relaxation keeps the starting symmetry unless such an order lowers it. All this is at 0 K, for perfectly ordered crystals, without zero-point energy, spin–orbit coupling or a Hubbard U. VASP gives the energies, forces and stresses, and our own optimiser moves the atoms and the cell, with the stress corrected for the finite cutoff."}, "structure": {"cell": {"a": 6.113}, "sites": [["Cu", "8c", 0.25, 0.25, 0.25], ["Ni", "4a", 0, 0, 0], ["Sn", "4b", 0.5, 0.5, 0.5]], "relaxed_in": "rVV10", "starting_structure": "a calculated one from the Materials Project", "before_relaxation": {"space_group": "Fm-3m", "cell": {"a": 6.051}, "sites": [["Cu", "8c", 0.25, 0.25, 0.25], ["Ni", "4a", 0, 0, 0], ["Sn", "4b", 0.5, 0.5, 0.5]]}}, "values": {"volume_Å3_per_atom": 14.28, "density_g_per_cm3": 8.85, "formation_energy_eV_per_atom": 0.08, "band_gap_eV": 0.0, "magnetic_order": "none"}, "notes_on_the_results": {"notes": ["Relaxed Cu₂NiSn: space group Fm-3m, 4 atoms in the primitive cell, 14.28 Å³ per atom, 8.85 g/cm³", "Neighbours: Cu has 4 Sn at 2.65 Å, 4 Ni at 2.65 Å and 6 Cu at 3.06 Å. Ni has 8 Cu at 2.65 Å and 6 Sn at 3.06 Å. Sn has 8 Cu at 2.65 Å and 6 Ni at 3.06 Å.", "Formation energy: 0.080 eV per atom, from fcc Cu (space group Fm-3m), ferromagnetic fcc Ni (space group Fm-3m) and grey Sn (space group Fd-3m).", "Magnetism: no moments. No lower state came from starting with parallel or opposed spins.", "Band gap (rVV10): none, so it is a metal. The density of states at the Fermi level, averaged over about 0.1 eV, is 0.46 per eV per atom."]}, "run_times": {"this_calculation": ["The learned potential PET-OMat, first guess at the structure, which DFT may not use (4 atoms): 7 s on 4 vCPUs (Intel Xeon).", "VASP, rVV10 single point, 8 runs (light settings): from 15 s (4 atoms, 432 k-points) to 3.6 min (8 atoms, 256 k-points, spin-polarised) on 16 vCPUs, summing to 8.6 min.", "The learned potential PET-OMat, finite-difference Hessian to precondition DFT's relaxation, 2 runs (4 atoms): 8 to 9 s each on 4 vCPUs (Intel Xeon).", "VASP, rVV10 relaxation, 2 runs (4 atoms, 3 steps): 51 s (7×7×7 k-mesh) and 97 s (12×12×12 k-mesh) on 16 vCPUs (AMD EPYC).", "VASP, rVV10 single point with band energies (4 atoms, 9×9×9 k-mesh, bands at 72 k-points): 30 s on 16 vCPUs (AMD EPYC).", "Together these used 3.1 vCPU-hours."]}}